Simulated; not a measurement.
{"formula": "YFe6Ge6", "space_group": "Cmcm", "property": "Bader charges", "method": {"name": "r²SCAN, with Bader's analysis of the density", "program": "our DFT code", "known_error": "In our tests on over 100 crystals, our DFT code's and VASP's mean charges of an element differed by 0.01 e in the median, and by about 0.3 e at most, in perchlorates, where our DFT code's match a calculation with all the electrons."}, "notes": ["Sites are numbered by element in the order of the structure's list, and are given only where an element's atoms differ by 0.05 e or more.", "A Bader charge is not an oxidation state: in a salt it's usually smaller, and in an alloy it also counts how the atoms share the space.", "Our own script averages the atoms' charges, and gives any maximum of the density on a bond between two like atoms of a non-metal or metalloid to those atoms.", "Electrons between the atoms, as in an electride, count as an atom's unless the density has a maximum there.", "The remaining notes are on the crystal's structure and ground state.", "r²SCAN puts the magnetic metals Cr, Fe and Co too low in energy beside many of their compounds, so one that has been made can seem unstable, most of all where that element is among its competing phases.", "r²SCAN can give a metal moments that are too large, or that the real one lacks, and can choose the wrong order."], "values": {"mean_charges_e": {"Y": 1.6, "Fe": 0.14, "Ge": -0.41}, "charges_of_unlike_sites_e": {"Ge1": -0.33, "Ge2": -0.17, "Ge3": -0.53, "Ge4": -0.68, "Ge5": -0.37}, "mean_basin_volumes_Å3": {"Y": 13.9, "Fe": 11.8, "Ge": 16.8}}, "structure": {"cell": {"a": 8.175, "b": 17.699, "c": 5.128}, "sites": [["Y", "4c", 0, 0.1274, 0.25], ["Fe", "8d", 0.25, 0.25, 0], ["Fe", "8e", 0.2499, 0, 0], ["Fe", "8g", 0.2496, 0.3751, 0.25], ["Ge", "4c", 0, 0.2955, 0.25], ["Ge", "4c", 0, 0.46, 0.25], ["Ge", "4c", 0, 0.7895, 0.25], ["Ge", "4c", 0, 0.9579, 0.25], ["Ge", "8g", 0.1535, 0.6247, 0.25]], "relaxed_in": "r²SCAN", "starting_structure": "a calculated one from the Materials Project"}, "ground_state": {"method": "r²SCAN", "program": "our DFT code", "energy_above_hull_meV_per_atom": 2, "magnetic_order": "antiferromagnetic"}, "run_times": {"this_property": ["Our DFT code, r²SCAN single point with Bader charges (52 atoms, 112 k-points, spin-polarised): 11 min on 16 vCPUs (AMD EPYC)."]}}